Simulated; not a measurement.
{"formula": "YbCd6", "space_group": "I23", "property": "the elastic constants, and the bulk, shear and Young's moduli, in a hybrid", "method": {"name": "small strains in a hybrid, starting from the crystal as relaxed in PBE0", "program": "dft", "run_in": "PBE0", "in_general": "The crystal is strained slightly along each independent direction, in the hybrid that relaxed it and its own magnetic order. Each cell's atoms are relaxed on a coarse k-mesh, and r²SCAN's change of stress on a fine one corrects for that, except in a magnetic or correlated insulator, or where a strain nearly closes r²SCAN's gap. The moduli are Hill's means at 0 K. The DFT code relaxes the crystal and each strained cell's atoms, and gives the stresses. Our own scripts combine them and fit the constants.", "caveats": ["In the real crystal, the Cd₄ tetrahedron at the centre of each cluster takes several orientations at random. Here they all have the same idealised one, with corners on the threefold axes."]}, "values": {"bulk_modulus_in_GPa": null, "shear_modulus_in_GPa": null, "Young's_modulus_in_GPa": null}, "structure": {"cell": {"a": 15.762}, "sites": [["Yb", "24f", -0.0017, 0.1877, 0.3], ["Cd", "24f", -0.0002, 0.2393, 0.093], ["Cd", "8c", 0.434, 0.434, 0.434], ["Cd", "24f", 0.1994, 0.1176, 0.3403], ["Cd", "8c", 0.1571, 0.1571, 0.1571], ["Cd", "24f", -0.0015, 0.4047, 0.3419], ["Cd", "12d", 0.4078, 0, 0], ["Cd", "8c", 0.8284, 0.8284, 0.8284], ["Cd", "24f", 0.8004, 0.8838, 0.6541], ["Cd", "12e", 0.1841, 0, 0.5]], "relaxed_in": "PBE0", "starting_structure": "one of 1971 from the Crystallography Open Database, in which we moved one misplaced Cd site"}, "notes_on_the_results": {"notes": ["There are no elastic constants in PBE0. The strained cells are first relaxed in r²SCAN, from PBE0's structure. There a strain of about 2% moves atoms by up to 0.86 Å, too far for the stresses to be taken as linear in it. So in that functional, and at that lattice, the crystal is very soft along that motion, or unstable. Atoms of the site Cd2 move furthest, one of them roughly along [210], under the strain ε₃ = −2%, ε₆ = +3%."]}, "run_times": {"this_calculation": ["r²SCAN relaxation in a fixed cell for the elastic constants (84 atoms, 4×4×4 k-mesh, 5 steps): 41 min on 16 vCPUs (AMD EPYC).", "r²SCAN relaxation in a fixed cell for the elastic constants, 2 runs (84 atoms, 4×4×4 k-mesh): 4.9 h (11 steps) and 5.5 h (13 steps) on 32 vCPUs (AMD EPYC).", "Together these used 344 vCPU-hours."]}}